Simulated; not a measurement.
{"formula": "Zr4NbAl3", "space_group": "P4/mmm", "property": "orbital make-up of the electronic states", "method": {"name": "r²SCAN, with Löwdin's projections of the states", "program": "our DFT code", "known_error": "In our tests on 61 crystals, our DFT code and VASP agreed within 0.05 eV on a centre and 1 point on a share nine times in ten, but another choice of orbitals often changes a share by 10 to 60% of itself, and typically moves a centre by 0.1 eV, or by 0.3 for an early metal's d and 0.7 for a metal's p."}, "notes": ["Our DFT code projects the states on free atoms' orbitals, made orthogonal by Löwdin's method, and our own script averages over energy, so counts and shares are approximate.", "A shell's centre is the mean energy of the middle 80% of its filled states, over all its element's atoms, and its marks are the means around their 10% and 90% points. Its count includes its share of the bonds, so a formally empty shell has one too.", "Energies are from the Fermi level, and states are counted down to −17 eV. A shell may have gaps between its marks, so its centre is a mean and needn't be a level. Weight in a distant band can pull a mark far out, and the centre too.", "Densities of states are of both spins, and are converged to about 5%, except beside narrow peaks and in dips. Those at the Fermi level are averaged over about 0.1 eV, so beside a steep edge they take in its tail.", "The rest of the states lies in shells that aren't named, such as most elements' outer s, or in no orbital, as between the atoms. Most metals' empty p shells aren't projected on, so their neighbours' counts and shares take in part of that weight."], "values": {"filled_shells": {"Zr 4d": {"electrons_per_atom": 3.1, "centre_eV": -1.83, "lower_mark_eV": -4.4, "upper_mark_eV": -0.4}, "Nb 4d": {"electrons_per_atom": 4.4, "centre_eV": -1.43, "lower_mark_eV": -3.3, "upper_mark_eV": -0.4}, "Al 3p": {"electrons_per_atom": 2.3, "centre_eV": -2.51, "lower_mark_eV": -5.2, "upper_mark_eV": -0.8}}, "states_at_the_fermi_level_per_eV_per_atom": 0.39, "mean_states_per_eV_per_atom_in_ranges_from_the_fermi_level": {"−1.5 to 0 eV": 0.89, "−0.3 to 0 eV": 0.48, "0 to 0.3 eV": 0.54, "0 to 1.5 eV": 0.76}, "shares_at_the_fermi_level_percent": {"Zr 4d": 68, "Nb 4d": 19, "Al 3p": 8, "the rest": 6}, "states_at_the_fermi_level_per_eV_per_atom_of_its_element": {"Zr 4d": 0.53, "Nb 4d": 0.6, "Al 3p": 0.079}}, "structure": {"cell": {"a": 4.56, "c": 7.527}, "sites": [["Zr", "4i", 0, 0.5, 0.2467], ["Nb", "1a", 0, 0, 0], ["Al", "1b", 0, 0, 0.5], ["Al", "1c", 0.5, 0.5, 0], ["Al", "1d", 0.5, 0.5, 0.5]], "relaxed_in": "r²SCAN", "starting_structure": "a calculated one from the Alexandria database"}, "ground_state": {"method": "r²SCAN", "program": "our DFT code", "energy_above_hull_meV_per_atom": 84, "magnetic_order": "none"}, "notes_on_the_results": {"notes": ["Within 1.5 eV of the Fermi level the density of states, per eV and atom and averaged over about 0.1 eV, is highest (1.54) at −1.20 eV. It stays above half of that from −1.58 to −0.83 eV, which reaches beyond those 1.5 eV. Within 1.5 eV of the Fermi level it is lowest (0.36) at −0.05 eV.", "The remaining notes are on the crystal's structure and ground state.", "Another structure of this formula, one built by analogy with a form of Zr₄NbGa₃, in space group I4/mcm, lies 64 meV per atom below the crystal."]}, "run_times": {"this_property": ["Our DFT code, r²SCAN single point with density of states (8 atoms, 320 k-points, 2,025-point k-mesh for the density of states): 10 s on 16 vCPUs (Intel Xeon)."]}}